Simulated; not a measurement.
{"step": "Ti(C2H5)(CH3)Cl2* → Ti(CH3)Cl2* + C2H5*", "face": "γ-TiAl(110)", "about": "Part of a network of reactions for the thermal atomic layer deposition of TiAl on itself. The slab was cut from the crystal at rev-vdW-DF2's lattice (a = 2.808, c = 4.064 Å), and is 8.4 Å thick, with its lowest 57% of atoms held and Al outermost. Its indices are those of the usual four-atom cell, whose a is √2 times that one. In rev-vdW-DF2 it had the lowest surface energy, by only 1 to 3%, of 8 endings of 5 low-index faces that aren't polar, each in its smallest cell, at chemical potentials midway between those of the film's equilibria with its two neighbouring solids. In rev-vdW-DF2's tests of this slab with Cl, CO and an adatom, a finer k-mesh than the energies' moved an energy of adsorption by up to 0.02 eV (1.3%), a wider cell (where the site was the same) by 0.02 eV (1.4%), and more held layers by 0.09 eV (6.0%), where the percentages are of those energies' mean size. The film is taken to be this form of the crystal, though it may grow in another, or be amorphous. The clean slab has no moment in rev-vdW-DF2, but r²SCAN+rVV10 has a magnetic state that is 5 meV an atom lower, which isn't used.", "method": "Plane-wave PAW DFT in our DFT code. rev-vdW-DF2 made the structures and vibrations, from starts that learned potentials proposed, and r²SCAN+rVV10, optB88-vdW and RPBE are single points on those structures. optB88-vdW is close kin to rev-vdW-DF2, so their agreement shows little, and RPBE has no dispersion, so it binds large fragments too weakly. A star marks what is adsorbed. Each fragment is alone in its cell on a clean face, where a film that grows is crowded and rough. Energies are electronic, with no zero-point energy unless they say so. The slab is Al48Ti36, with its lowest 48 atoms held, in a cell of 1.37 nm² by 25 Å, with a dipole correction. Its k-mesh is 2×2 shifted for structures and 3×3 for energies, which are extrapolated from a Gaussian smearing of 0.2 eV. Each energy had a search for lower electronic states. rev-vdW-DF2's also tested for a magnet, and the other methods have spin only where it found one. Wavenumbers are with the slab held still, so by the reduced mass the stretch of a bond to one of its atoms is too low, by up to about half where that atom is much the lighter. Reactants and products are each at their lowest found, and apart, from runs that aren't among those timed here. Atoms count as bonded within 1.22 times the sum of their covalent radii plus 0.1 Å, and hollows of different stacking aren't told apart.", "search": "The learned potential PET-MAD began 18 scans and 40 guesses with the bonds half made, and refined the lowest, which it also tried at 24 other places. Another learned potential climbed from 32 copies of the lowest tops. DFT tried 3 of the lowest paths, and a lower one may exist. Moves between sites and conformers are taken to be faster than the step. One calculator jumped between all these structures, which is the likely cause of any warning on its trajectory's energy.", "known_errors": ["Against 15 barriers of small molecules on Ru, Rh, Ir and NiAl, derived from measurements (three are those of functionals that match molecular beams, one of them RPBE), the mean absolute error was 0.41 eV (46% of the mean size) in rev-vdW-DF2, 0.50 (55%) in r²SCAN+rVV10, 0.35 (39%) in optB88-vdW and 0.16 (18%) in RPBE. On average rev-vdW-DF2 put the 7 from the gas 0.56 eV (77%) too low, the 5 splittings on the surface 0.29 eV (31%) too low and the 3 recombinations 0.28 eV (22%) too high. In rev-vdW-DF2, 29 differences between them of over 0.2 eV (0.87 on average) were 58% off, and 86% had the right sign. So rev-vdW-DF2 missed our pass mark (0.2 eV and 25%, with differences under 50% off and 85% right in sign). RPBE met it. Trends between faces are barely tested. No measured case had a halogen, a precursor or a large ligand, or was on Mo or a silicide.", "In all 26 whole reactions that were checked against tabulated enthalpies (of metal halides, carbonyls and RuO₄), all four methods put the way from the gaseous precursor to the film too far uphill, by a mean 1.6 to 1.9 eV a molecule (47% to 57% of the mean size). Their spread doesn't show this error, and how it's shared among the steps is unknown.", "A random 162 steps were searched again on PET-MAD alone, about three times as hard and from another seed. In rev-vdW-DF2 its top was over 0.1 eV lower (about 14% of a typical barrier) in 24, and that much higher in 11. Only 10 of the lower ones were converged saddles that lead to the products, and those were at most 0.5 eV lower.", "As a test of the program alone, VASP made r²SCAN+rVV10 single points on the same structures for 1099 steps of smaller fragments without spin. Its barriers differed from our DFT code's by a mean 0.004 eV (0.6% of their mean size), and by at most 0.03."], "outcome": "The top is a saddle that was converged on DFT's forces, with a negative curvature along its mode. DFT relaxations from its two sides gave the structures before and after it. Those could stop at 0.05 eV/Å, so either may be a shelf and no true minimum.", "top_above_the_reactants_eV": {"rev-vdW-DF2": 0.69, "r²SCAN+rVV10": 0.75, "optB88-vdW": 0.71, "RPBE": 0.59, "range": "0.16 eV, 23% of their mean size (0.06 eV without RPBE)"}, "reaction_energy_eV": {"rev-vdW-DF2": 0.34, "r²SCAN+rVV10": 0.45, "optB88-vdW": 0.31, "RPBE": 0.02, "range": "0.43 eV, 154% of their mean size (0.14 eV without RPBE)", "signs": "too near zero to tell"}, "rates": {"about": "By transition-state theory, at kT/h over the highest in free energy of the top and the two sides, with no tunnelling, diffusion or count of equivalent paths. Where two fragments meet, a constant is per site, and is to be multiplied by both coverages. The adsorbate's atoms vibrate harmonically on a rigid slab, with imaginary modes and those under 50 cm⁻¹ raised to that, which understates the entropy of what is loosely bound.", "°C": [200, 300, 400], "forward": {"rev-vdW-DF2_zero_point_change_to_the_top_eV": -0.07, "rev-vdW-DF2_prefactor_over_the_top_at_300_°C_per_s": "2.5e+13", "log10_rate_constant_per_s": {"rev-vdW-DF2": [6.7, 7.9, 8.8], "r²SCAN+rVV10": [6.1, 7.4, 8.4], "optB88-vdW": [6.5, 7.8, 8.7], "RPBE": [7.8, 8.8, 9.6], "range": [1.7, 1.4, 1.2], "range_without_RPBE": [0.6, 0.5, 0.4]}}, "backward": {"rev-vdW-DF2_zero_point_change_to_the_top_eV": -0.04, "rev-vdW-DF2_prefactor_over_the_top_at_300_°C_per_s": "1.5e+12", "log10_rate_constant_per_s": {"rev-vdW-DF2": [8.8, 9.4, 9.9], "r²SCAN+rVV10": [9.3, 9.9, 10.2], "optB88-vdW": [8.3, 9.0, 9.5], "RPBE": [6.4, 7.5, 8.2], "range": [2.9, 2.4, 2.0], "range_without_RPBE": [1.0, 0.9, 0.7]}}}, "in_rev-vdW-DF2": {"apart": {"Ti(C2H5)(CH3)Cl2*": "Ti to 4 Al and 1 Ti; C to 1 Al (×2); Cl to 1 Al (×2)", "Ti(CH3)Cl2*": "Ti to 4 Al and 1 Ti; C to 1 Al; Cl to 1 Al (×2)", "C2H5*": "C to 1 Al"}, "along_the_path": {"before": {"eV_against_the_top_on_the_structures_mesh": -0.69, "parting_Ti1–C2_Å": 2.38, "bonded": "Ti to 4 Al and 1 Ti; C to 1 Al (×2); Cl to 1 Al (×2)"}, "top": {"eV_against_the_top_on_the_structures_mesh": 0.0, "parting_Ti1–C2_Å": 3.77, "bonded": "Ti to 4 Al and 1 Ti; C to 2 Al; C to 1 Al; Cl to 1 Al (×2)"}, "after": {"eV_against_the_top_on_the_structures_mesh": -0.4, "parting_Ti1–C2_Å": 4.85, "bonded": "Ti to 4 Al and 1 Ti; C to 1 Al (×2); Cl to 1 Al (×2)"}}, "at_the_top": {"bonds_to_the_slab_Å": {"Ti1–Ti(s)": [2.64], "Ti1–Al(s)": [2.73, 2.8, 2.91, 3.03], "C2–Al(s)": [2.22, 2.29], "C9–Al(s)": [2.19], "Cl13–Al(s)": [2.42], "Cl14–Al(s)": [2.5]}, "own_bonds_Å": {"C2–C5": 1.53, "Ti1–C9": 2.25, "Ti1–Cl13": 2.41, "Ti1–Cl14": 2.39}, "bader_charge_e": -1.92, "bader_charges_e": {"Ti1": 1.1, "C2": -0.82, "C5": 0.03, "C9": -0.72, "Cl13": -0.76, "Cl14": -0.75}, "work_function_eV": {"clean": 4.29, "with_it": 4.18}, "d_band_centre_of_the_bonded_atoms_when_clean_eV": 1.13, "moment_of_the_cell_μB": 0.19, "largest_move_of_a_slab_atom_Å": 0.18, "wavenumbers_cm-1": "59i 58 79 87 108 115 136 149 150 159 162 194 209 237 262 281 313 320 346 404 550 606 848 927 983 1144 1178 1184 1337 1353 1357 1386 1429 1432 2787 2798 2890 2917 2929 2979 2989 2993", "structure_Å": "Ti1 0.00 0.00 1.40; C2 2.17 3.06 1.80; H3 1.40 2.35 2.17; H4 1.64 4.01 2.06; C5 3.46 2.95 2.61; H6 4.18 3.73 2.32; H7 3.96 1.99 2.44; H8 3.27 3.05 3.69; C9 1.80 -1.00 2.31; H10 1.65 -0.10 2.96; H11 2.90 -1.14 2.33; H12 1.36 -1.87 2.82; Cl13 -1.51 -1.59 2.41; Cl14 -1.22 1.76 2.45; Ti(s) -0.04 0.18 -1.23; Al(s) 2.13 -1.15 0.15; Al(s) -2.12 -1.27 0.09; Al(s) 2.12 1.65 0.00; Al(s) -2.06 1.60 0.10; Al(s) 2.08 4.34 -0.01"}}, "doubts": ["Some of these results are doubtful; see the notes after them."], "notes_on_the_results": {"doubts": ["Ti(CH3)Cl2* has a moment, but r²SCAN+rVV10 would make the whole slab a magnet. So that method ran without spin, and its energy includes rev-vdW-DF2's change with spin, of -0.01 eV.", "Ti(CH3)Cl2* has a moment in RPBE that differs from rev-vdW-DF2's by over 2 μB, so that energy may include the slab's own magnetism.", "The top has a moment, but r²SCAN+rVV10 would make the whole slab a magnet. So that method ran without spin, and its energy includes rev-vdW-DF2's change with spin, of -0.00 eV.", "The top has a moment in RPBE that differs from rev-vdW-DF2's by over 2 μB, so that energy may include the slab's own magnetism."]}, "run_times": ["a search for a fragment's poses with the learned potential PET-MAD (98 atoms): 839 s on 16 vCPUs (Intel Xeon).", "a search for a step's saddles with the learned potential PET-MAD (98 atoms): 2,036 s on 16 vCPUs (AMD EPYC).", "rev-vdW-DF2 search for a saddle and its ends in our DFT code, with the learned potential PET-MAD choosing the steps, 2 runs (98 atoms): 1,242 to 1,634 s each on 16 vCPUs (AMD EPYC, Intel Xeon).", "rev-vdW-DF2 relaxation of a slab in our DFT code (84 atoms): 24 s on 16 vCPUs (AMD EPYC).", "rev-vdW-DF2 single point on a slab in our DFT code, with a search for lower electronic states, 4 runs (84 to 98 atoms): 22 to 740 s each on 16 vCPUs (AMD EPYC, Intel Xeon).", "r²SCAN+rVV10 single point on a slab in our DFT code, with a search for lower electronic states, 2 runs (84 to 98 atoms): 85 to 339 s each on 16 vCPUs (AMD EPYC, Intel Xeon).", "optB88-vdW single point on a slab in our DFT code, with a search for lower electronic states, 2 runs (84 to 98 atoms): 35 to 355 s each on 16 vCPUs (AMD EPYC).", "RPBE single point on a slab in our DFT code, with a search for lower electronic states, 2 runs (84 to 98 atoms): 26 to 602 s each on 16 vCPUs (AMD EPYC).", "searches for saddles and their ends with a learned potential, and not DFT (98 atoms): 54 s on one shared H100.", "rev-vdW-DF2 force constants of an adsorbate by finite differences in our DFT code, 3 runs (98 atoms): 372 to 1,628 s each on 16 vCPUs (AMD EPYC, Intel Xeon)."]}